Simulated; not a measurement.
{"formula": "La5AlSi2O13", "space_group": "Pm", "property": "band gap", "method": {"name": "HSE06, without phonons or spin–orbit coupling, but for the values that name the coupling", "program": "dft"}, "notes": ["Coordinates of k are in the reciprocal axes of the conventional cell."], "structure": {"cell": {"a": 9.731, "b": 7.252, "c": 9.736, "beta": 119.79}, "sites": [["La", "1a", 0, 0, 0], ["La", "1a", 0.221, 0, 0.7402], ["La", "1a", 0.4698, 0, 0.2211], ["La", "1b", 0.2381, 0.5, 0.2255], ["La", "1b", 0.4672, 0.5, 0.9768], ["La", "1b", 0.9857, 0.5, 0.7528], ["La", "2c", 0.5605, 0.2499, 0.6454], ["La", "2c", 0.8962, 0.2502, 0.3092], ["Al", "1a", 0.2613, 0, 0.3895], ["Al", "1b", 0.8563, 0.5, 0.0104], ["Si", "1a", 0.6001, 0, 0.9514], ["Si", "1a", 0.8317, 0, 0.6138], ["Si", "1b", 0.1978, 0.5, 0.5828], ["Si", "1b", 0.6351, 0.5, 0.3553], ["O", "1a", 0.0567, 0, 0.3068], ["O", "1a", 0.2328, 0, 0.9842], ["O", "1a", 0.3666, 0, 0.5965], ["O", "1a", 0.6383, 0, 0.5182], ["O", "1a", 0.6994, 0, 0.8567], ["O", "1a", 0.7144, 0, 0.1423], ["O", "1a", 0.9029, 0, 0.4945], ["O", "1b", 0.1027, 0.5, 0.3897], ["O", "1b", 0.2311, 0.5, 0.9809], ["O", "1b", 0.3886, 0.5, 0.6558], ["O", "1b", 0.5594, 0.5, 0.4706], ["O", "1b", 0.7348, 0.5, 0.8056], ["O", "1b", 0.7562, 0.5, 0.1178], ["O", "1b", 0.8286, 0.5, 0.4548], ["O", "2c", 0.14, 0.3188, 0.6399], ["O", "2c", 0.3338, 0.1918, 0.3348], ["O", "2c", 0.4861, 0.1822, 0.8952], ["O", "2c", 0.5788, 0.3183, 0.2406], ["O", "2c", 0.8886, 0.1808, 0.7287], ["O", "2c", 0.9826, 0.3081, 0.0815]], "relaxed_in": "r²SCAN", "starting_structure": "a calculated one from the Materials Project"}, "values": {"band_gap_eV": 6.11, "gap_type": "indirect", "valence_top_at": "Γ", "conduction_bottom_at": "zone-boundary point k = (0.5, 0, −0.5)", "least_direct_gap_eV": 6.15, "least_direct_gap_at": "zone-boundary point k = (0.5, 0, −0.5)", "band_gap_with_spin_orbit_eV": 6.11}, "ground_state": {"method": "r²SCAN", "program": "dft", "energy_above_hull_meV_per_atom": 5, "band_gap_eV": 4.93, "magnetic_order": "none"}, "notes_on_the_results": {"notes": ["Spin–orbit coupling doesn't change the gap in r²SCAN on this structure, and so is taken not to change HSE06's."], "on_the_method": {"known_error": "In our tests on 19 crystals other than halides to which it gave over 6 eV, HSE06 missed the measured gap, mostly an edge of absorption, by 0.65 eV on average, and was usually too narrow."}}, "run_times": {"this_property": ["HSE06 single point with band energies (42 atoms, 12 k-points, bands at 4 k-points): 28 s on 32 vCPUs (AMD EPYC).", "r²SCAN+SOC single point with band energies (42 atoms, 16 k-points, with a search for the band edges over many further k-points): 5.0 min on 16 vCPUs (AMD EPYC).", "Together these used 95 vCPU-minutes.", "Of these, the runs added for a study of the band edges with spin–orbit coupling (methods run: r²SCAN+SOC) used 81 vCPU-minutes.", "A calculation may also rest on runs that weren't added for it."]}}